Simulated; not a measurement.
{"material": "amorphous Be₀.₇Si₀.₃O₁.₃ on monolayer WS₂", "family": "amorphous insulators on monolayer channels", "design": {"channel": "WS2", "host": "Be", "guest": "Si", "share": 0.3, "nitrogen": 0}, "what": "one periodic stack of amorphous Be₀.₇Si₀.₃O₁.₃ and monolayer WS₂, with two interfaces", "formula": "Be45W12H8O87S24Si19", "method": "A stack is periodic, with one perfect trigonal prismatic sheet of 12 formula units between the two faces of a film of the insulator. The film was melted and quenched alone by the learned potential PET-MAD, with every mass set to 25 u, and four hydrogens on each face, which extra anions balance (two H₂O in an oxide). Restraints kept it within 21 Å, the anions apart, and each hydrogen on an anion near its face. That potential, with D3's dispersion, laid the sheet on the film and set the stack's height. Then r²SCAN+rVV10 relaxed its atoms for up to about eight steps at Γ, and r²SCAN at one other k-point lined up the sheet and the film's middle by the potentials at their atoms. The insulator's edges are medians over 6 cells of the glass alone, which PET-MAD quenched and r²SCAN relaxed. They are from PBE0 with 1/ε∞ of exact exchange, in one snapshot of PET-MAD's zero-point and 300 K vibrations. The sheet is cut from the 2H crystal, as r²SCAN+rVV10 relaxes that. Its edges are the free sheet's in HSE06, each moved as spin–orbit coupling moves r²SCAN's. The code is our DFT code, but for the crystal, the spin–orbit shifts and the glass's ε∞, which are VASP's.", "check_against_measurements": {"summary": "This method failed its check, against 20 barriers for holes by photoemission on MoS₂ and WS₂ of one or more layers. A change of insulator was 1.31 eV off (root mean square), where 0.5 was allowed and predicting no change gives 1.28. The values were 1.0 eV off, and the worst, one each of TiO₂ and ZnO, 2.5 eV. Three changes of channel on silica were 0.95 eV off, against 0.57. Six conduction edges by internal photoemission were from 0.4 eV too low to 1.4 eV too high. These figures are from before hydrogen was tethered to the anions in the melt. The channel's gap, which the barrier for electrons subtracts, is unchecked, as are the density, the permittivity and the bonds.", "properties": {}}, "caveats": ["The barriers rest on the dipoles of the film's faces, which the potential and the assumed amount of hydrogen set, and the standard errors leave that out. The potential feels no long-range field, and nothing keeps a film unpolarised. So a stack's barriers are for the film's middle, between faces whose own can differ by 2 eV. An insulator that is grown on a sheet may meet it quite differently, and its screening of the sheet's gap isn't included.", "A stack has a gap if r²SCAN gives it over 0.3 eV at its one k-point. The others are averaged in, and the mean is unsound if they are the majority.", "By our own rule, a cell is partly crystallised if its cations' strongest Bragg peak is over half a perfect crystal's. Glassy ones have 0.15 to 0.4 of it, and some lie between.", "The hybrid's gaps of these glasses can miss those of real films by about 2 eV either way. Silica's is 9.9 eV against a measured 8.9 (Afanas'ev and Stesmans, 2000).", "The quick quench leaves defects in some films, such as molecules of water, or silicon with under four anions."], "this_stack": {"electron_barrier_ev": 2.781, "hole_barrier_ev": 3.684, "r2scan_gap_at_one_k_point_ev": 2.451}, "mean_of_all_stacks": {"electron_barrier_ev": 2.734, "hole_barrier_ev": 3.732, "percent_with_a_gap": 100.0}, "partly_crystallised": false, "strongest_bragg_peak_of_the_cations": 0.22, "closest_pair_across_without_hydrogen": {"atoms": "S–Be", "angstrom": 2.47}, "hydrogens_on_no_anion": 0, "oxygens_with_two_or_more_hydrogens": 1, "silicons_with_under_four_anions": 0, "quench_ps": 15.0, "structure_from_learned_potential": {"lattice_angstrom": [[10.97, 0.0, 0.0], [-5.485, 9.5, 0.0], [0.0, 0.0, 26.133]], "sites_fractional": [["W", 0.1868, 0.6937, 0.0615], ["S", 0.8497, 0.3581, 0.0029], ["S", 0.8524, 0.3602, 0.1211], ["W", 0.351, 0.0256, 0.0611], ["S", 0.0203, 0.6961, 0.0035], ["S", 0.0187, 0.6936, 0.121], ["W", 0.1849, 0.1929, 0.0612], ["S", 0.8518, 0.8599, 0.0016], ["S", 0.8506, 0.8592, 0.1215], ["W", 0.351, 0.526, 0.0608], ["S", 0.0178, 0.1923, 0.0016], ["S", 0.018, 0.1933, 0.1211], ["W", 0.5181, 0.8597, 0.0612], ["S", 0.1834, 0.5264, 0.0011], ["S", 0.1848, 0.5262, 0.1209], ["W", 0.5181, 0.3605, 0.061], ["S", 0.1843, 0.026, 0.0013], ["S", 0.1854, 0.0273, 0.1212], ["W", 0.6848, 0.6929, 0.0612], ["S", 0.3512, 0.3592, 0.001], ["S", 0.3518, 0.3604, 0.1208], ["W", 0.8509, 0.0255, 0.0615], ["S", 0.5182, 0.6931, 0.0012], ["S", 0.5175, 0.6924, 0.1208], ["W", 0.6846, 0.1919, 0.0618], ["S", 0.3517, 0.8595, 0.0011], ["S", 0.3518, 0.8601, 0.1211], ["W", 0.8509, 0.5259, 0.0615], ["S", 0.5192, 0.1933, 0.0016], ["S", 0.5168, 0.1932, 0.1203], ["W", 0.0183, 0.8618, 0.0618], ["S", 0.6862, 0.5265, 0.0012], ["S", 0.6845, 0.5261, 0.121], ["W", 0.0182, 0.3593, 0.0612], ["S", 0.6852, 0.0269, 0.0015], ["S", 0.6843, 0.026, 0.1215], ["Si", 0.825, 0.7036, 0.4798], ["O", 0.9226, 0.7642, 0.6983], ["Be", 0.483, 0.7113, 0.5235], ["O", 0.7764, 0.6606, 0.5399], ["Si", 0.1308, 0.6573, 0.83], ["Be", 0.316, 0.9842, 0.4767], ["Be", 0.9159, 0.7313, 0.8386], ["O", 0.2079, 0.2332, 0.2843], ["O", 0.0387, 0.4754, 0.8394], ["Be", 0.1112, 0.3899, 0.8189], ["O", 0.9462, 0.5276, 0.3658], ["Be", 0.7851, 0.6678, 0.2856], ["O", 0.6591, 0.703, 0.7263], ["O", 0.7348, 0.4983, 0.2911], ["Si", 0.4616, 0.8559, 0.5955], ["Si", 0.3512, 0.0989, 0.8411], ["Be", 0.6737, 0.983, 0.8144], ["O", 0.2398, 0.4378, 0.5733], ["Si", 0.9606, 0.999, 0.5017], ["O", 0.1392, 0.5967, 0.4352], ["O", 0.8908, 0.3748, 0.4498], ["O", 0.3434, 0.5357, 0.3968], ["Si", 0.1017, 0.1497, 0.3337], ["O", 0.9794, 0.7976, 0.8932], ["O", 0.8698, 0.9307, 0.5522], ["O", 0.5917, 0.3144, 0.4855], ["Si", 0.7243, 0.8774, 0.4301], ["O", 0.7006, 0.9826, 0.2929], ["O", 0.1719, 0.7288, 0.8849], ["O", 0.6681, 0.0702, 0.8589], ["O", 0.8363, 0.588, 0.4494], ["O", 0.4554, 0.0334, 0.5055], ["Be", 0.0445, 0.4329, 0.4501], ["O", 0.7053, 0.7414, 0.2784], ["O", 0.0124, 0.6868, 0.802], ["O", 0.9143, 0.2582, 0.8974], ["O", 0.3444, 0.9835, 0.8001], ["Be", 0.1233, 0.8784, 0.4435], ["Be", 0.2755, 0.5799, 0.7628], ["O", 0.1559, 0.8771, 0.7268], ["Si", 0.6128, 0.3456, 0.269], ["O", 0.0982, 0.1456, 0.5106], ["Be", 0.2367, 0.1143, 0.612], ["Si", 0.6498, 0.8155, 0.316], ["O", 0.9567, 0.22, 0.7164], ["Be", 0.0339, 0.845, 0.3425], ["O", 0.9314, 0.5289, 0.9165], ["O", 0.2615, 0.6879, 0.795], ["Be", 0.6545, 0.0718, 0.4232], ["Be", 0.829, 0.2757, 0.4969], ["O", 0.7544, 0.5891, 0.8481], ["O", 0.1501, 0.3902, 0.468], ["O", 0.6825, 0.3759, 0.3929], ["O", 0.1223, 0.9897, 0.6399], ["O", 0.4876, 0.7376, 0.3257], ["O", 0.1928, 0.0663, 0.8569], ["O", 0.1677, 0.3682, 0.6713], ["Si", 0.3616, 0.2538, 0.746], ["O", 0.8574, 0.9572, 0.6934], ["O", 0.4168, 0.6123, 0.7443], ["Be", 0.5755, 0.9789, 0.4981], ["Be", 0.1486, 0.6767, 0.5979], ["O", 0.5738, 0.2202, 0.3117], ["Si", 0.1076, 0.6529, 0.38], ["O", 0.5429, 0.8264, 0.6414], ["O", 0.6952, 0.1344, 0.4811], ["O", 0.8197, 0.0262, 0.7876], ["O", 0.2093, 0.8281, 0.4818], ["O", 0.9772, 0.8593, 0.4769], ["Be", 0.0329, 0.6939, 0.9119], ["Be", 0.6158, 0.5616, 0.5581], ["Si", 0.9414, 0.3907, 0.5725], ["Be", 0.9971, 0.1844, 0.8791], ["O", 0.542, 0.8677, 0.5406], ["O", 0.2281, 0.6691, 0.3432], ["O", 0.7437, 0.8694, 0.3692], ["O", 0.3308, 0.6441, 0.4972], ["O", 0.6877, 0.3122, 0.2217], ["O", 0.5369, 0.6433, 0.5609], ["O", 0.3856, 0.2455, 0.8091], ["Si", 0.8252, 0.0643, 0.7254], ["O", 0.5593, 0.8329, 0.8009], ["Be", 0.426, 0.2894, 0.5839], ["Be", 0.1316, 0.3026, 0.7307], ["O", 0.2009, 0.2359, 0.3829], ["O", 0.4714, 0.1373, 0.8813], ["Be", 0.7983, 0.7898, 0.5757], ["Be", 0.2036, 0.2046, 0.8203], ["O", 0.7353, 0.1547, 0.3701], ["Be", 0.4777, 0.5414, 0.7094], ["O", 0.4643, 0.4007, 0.7229], ["Be", 0.6226, 0.1865, 0.8663], ["Be", 0.0068, 0.3182, 0.6686], ["O", 0.3135, 0.2801, 0.6233], ["Be", 0.275, 0.5302, 0.4493], ["O", 0.1943, 0.2096, 0.7552], ["O", 0.0967, 0.7961, 0.389], ["O", 0.9446, 0.0227, 0.8729], ["O", 0.4761, 0.3504, 0.2511], ["O", 0.7458, 0.3373, 0.8583], ["Si", 0.0803, 0.8471, 0.6684], ["O", 0.4388, 0.5475, 0.6496], ["Si", 0.6285, 0.2208, 0.3688], ["Be", 0.3523, 0.6445, 0.3539], ["O", 0.4618, 0.9973, 0.6063], ["Be", 0.3295, 0.3894, 0.3947], ["Be", 0.5563, 0.727, 0.7605], ["Si", 0.9028, 0.397, 0.8818], ["Be", 0.664, 0.3747, 0.5364], ["O", 0.7281, 0.7371, 0.6301], ["O", 0.9304, 0.8522, 0.7986], ["O", 0.7003, 0.734, 0.4577], ["O", 0.1593, 0.4278, 0.7651], ["Be", 0.2398, 0.5702, 0.5536], ["O", 0.4008, 0.897, 0.7094], ["Be", 0.566, 0.1675, 0.4733], ["O", 0.0687, 0.9923, 0.3378], ["Be", 0.4217, 0.0562, 0.5622], ["O", 0.0918, 0.7346, 0.6349], ["Si", 0.7884, 0.7898, 0.6882], ["Be", 0.0942, 0.2843, 0.5133], ["O", 0.2439, 0.043, 0.443], ["O", 0.3441, 0.133, 0.5692], ["O", 0.3056, 0.7158, 0.5891], ["Si", 0.3299, 0.9708, 0.7381], ["Be", 0.8761, 0.5659, 0.3233], ["O", 0.9312, 0.7197, 0.3093], ["O", 0.8654, 0.0086, 0.4544], ["Be", 0.5662, 0.3637, 0.4345], ["O", 0.9538, 0.2781, 0.5345], ["Be", 0.2297, 0.7051, 0.4776], ["Be", 0.9, 0.9647, 0.8178], ["O", 0.3752, 0.1287, 0.7179], ["O", 0.1305, 0.2781, 0.847], ["Be", 0.0087, 0.7979, 0.7627], ["O", 0.0778, 0.5494, 0.5591], ["O", 0.4212, 0.3369, 0.4211], ["O", 0.5265, 0.1125, 0.4128], ["Be", 0.5414, 0.9304, 0.6876], ["O", 0.5956, 0.9094, 0.4405], ["Be", 0.8144, 0.1078, 0.332], ["O", 0.9331, 0.3594, 0.6317], ["O", 0.5716, 0.4115, 0.5714], ["O", 0.9663, 0.1669, 0.328], ["O", 0.7955, 0.3664, 0.5472], ["Be", 0.8398, 0.4654, 0.4194], ["Si", 0.2904, 0.4147, 0.6286], ["Be", 0.0422, 0.9548, 0.8799], ["Be", 0.5551, 0.6871, 0.6221], ["O", 0.6745, 0.0418, 0.7127], ["Be", 0.2819, 0.1849, 0.421], ["H", 0.3829, 0.3033, 0.2674], ["H", 0.6205, 0.9913, 0.2832], ["H", 0.1586, 0.2365, 0.2544], ["H", 0.6255, 0.2556, 0.1945], ["H", 0.4604, 0.8031, 0.8082], ["H", 0.7341, 0.5938, 0.8838], ["H", 0.7447, 0.4937, 0.8456], ["H", 0.7634, 0.1242, 0.8743]]}, "structure_after_r2scan": {"lattice_angstrom": [[10.97, 0.0, 0.0], [-5.485, 9.5, 0.0], [0.0, 0.0, 26.133]], "sites_fractional": [["W", 0.2015, 0.7, 0.0655], ["S", 0.8653, 0.3648, 0.0067], ["S", 0.8687, 0.367, 0.1257], ["W", 0.3658, 0.0317, 0.0651], ["S", 0.0348, 0.7025, 0.0069], ["S", 0.0342, 0.7002, 0.1256], ["W", 0.201, 0.1999, 0.0654], ["S", 0.8667, 0.867, 0.0058], ["S", 0.8663, 0.8663, 0.1262], ["W", 0.3666, 0.533, 0.0651], ["S", 0.0336, 0.199, 0.0056], ["S", 0.0345, 0.2001, 0.1256], ["W", 0.5336, 0.8665, 0.0655], ["S", 0.1997, 0.533, 0.0049], ["S", 0.2007, 0.533, 0.1255], ["W", 0.5338, 0.3673, 0.0654], ["S", 0.1996, 0.0328, 0.0051], ["S", 0.2009, 0.0339, 0.1258], ["W", 0.7004, 0.6997, 0.0657], ["S", 0.3673, 0.3665, 0.0051], ["S", 0.3669, 0.3671, 0.1253], ["W", 0.8666, 0.0328, 0.066], ["S", 0.5342, 0.7001, 0.0054], ["S", 0.5329, 0.6992, 0.1255], ["W", 0.7005, 0.1991, 0.0662], ["S", 0.3674, 0.8662, 0.005], ["S", 0.3671, 0.8664, 0.1256], ["W", 0.8667, 0.5327, 0.0657], ["S", 0.5342, 0.1997, 0.0057], ["S", 0.531, 0.1985, 0.1246], ["W", 0.0337, 0.8682, 0.0661], ["S", 0.7011, 0.5336, 0.0053], ["S", 0.7002, 0.533, 0.1259], ["W", 0.0339, 0.3665, 0.0654], ["S", 0.7007, 0.0334, 0.0056], ["S", 0.6997, 0.0322, 0.1261], ["Si", 0.8196, 0.7002, 0.4782], ["O", 0.9177, 0.7616, 0.6974], ["Be", 0.4786, 0.7091, 0.5223], ["O", 0.7721, 0.6582, 0.5385], ["Si", 0.1308, 0.6585, 0.831], ["Be", 0.3116, 0.9829, 0.475], ["Be", 0.915, 0.7327, 0.8398], ["O", 0.2031, 0.231, 0.281], ["O", 0.0383, 0.4774, 0.8406], ["Be", 0.109, 0.3912, 0.8197], ["O", 0.9402, 0.5243, 0.364], ["Be", 0.7771, 0.6625, 0.284], ["O", 0.6552, 0.7032, 0.7253], ["O", 0.7268, 0.4937, 0.2903], ["Si", 0.4579, 0.8558, 0.5945], ["Si", 0.3499, 0.1002, 0.8413], ["Be", 0.6714, 0.9824, 0.8141], ["O", 0.2384, 0.44, 0.5737], ["Si", 0.9542, 0.995, 0.4991], ["O", 0.133, 0.5948, 0.4337], ["O", 0.8861, 0.3718, 0.448], ["O", 0.3387, 0.5337, 0.395], ["Si", 0.0977, 0.1475, 0.3305], ["O", 0.98, 0.8, 0.894], ["O", 0.8624, 0.9285, 0.5495], ["O", 0.5888, 0.3126, 0.4843], ["Si", 0.7185, 0.8734, 0.4276], ["O", 0.6984, 0.9792, 0.2908], ["O", 0.1726, 0.731, 0.8856], ["O", 0.6677, 0.0731, 0.8576], ["O", 0.831, 0.5849, 0.4476], ["O", 0.4504, 0.0318, 0.5044], ["Be", 0.0399, 0.4304, 0.4478], ["O", 0.6962, 0.7347, 0.2761], ["O", 0.0119, 0.6877, 0.8031], ["O", 0.9142, 0.2605, 0.8987], ["O", 0.3407, 0.9837, 0.8], ["Be", 0.1186, 0.8762, 0.4416], ["Be", 0.2723, 0.58, 0.7629], ["O", 0.1517, 0.8752, 0.7268], ["Si", 0.6098, 0.3393, 0.2676], ["O", 0.0923, 0.1416, 0.5074], ["Be", 0.2324, 0.1123, 0.6118], ["Si", 0.6431, 0.8116, 0.3136], ["O", 0.9536, 0.2188, 0.7159], ["Be", 0.0273, 0.8421, 0.3407], ["O", 0.9317, 0.5317, 0.9181], ["O", 0.2604, 0.6886, 0.7954], ["Be", 0.6494, 0.0684, 0.4214], ["Be", 0.8235, 0.274, 0.4954], ["O", 0.7537, 0.5909, 0.849], ["O", 0.1455, 0.3871, 0.4654], ["O", 0.6772, 0.3721, 0.3915], ["O", 0.1191, 0.9861, 0.6392], ["O", 0.481, 0.735, 0.3236], ["O", 0.192, 0.0682, 0.8575], ["O", 0.166, 0.3697, 0.6717], ["Si", 0.3571, 0.2528, 0.746], ["O", 0.8551, 0.9565, 0.6925], ["O", 0.4128, 0.6134, 0.743], ["Be", 0.5708, 0.9764, 0.4967], ["Be", 0.1443, 0.6746, 0.5973], ["O", 0.5603, 0.2159, 0.3117], ["Si", 0.1011, 0.6501, 0.3783], ["O", 0.5384, 0.8254, 0.6403], ["O", 0.6906, 0.1313, 0.4798], ["O", 0.8166, 0.024, 0.7868], ["O", 0.2053, 0.8264, 0.4801], ["O", 0.9718, 0.8558, 0.4753], ["Be", 0.0332, 0.6958, 0.9125], ["Be", 0.6118, 0.5598, 0.5576], ["Si", 0.938, 0.3882, 0.5711], ["Be", 0.9958, 0.1863, 0.8798], ["O", 0.537, 0.8657, 0.5392], ["O", 0.2215, 0.6656, 0.3416], ["O", 0.7373, 0.8649, 0.3667], ["O", 0.3256, 0.6411, 0.4958], ["O", 0.6975, 0.3041, 0.2259], ["O", 0.5353, 0.6438, 0.5598], ["O", 0.3838, 0.2459, 0.8088], ["Si", 0.8224, 0.0627, 0.7248], ["O", 0.5562, 0.8321, 0.8008], ["Be", 0.4207, 0.2877, 0.5835], ["Be", 0.1284, 0.3028, 0.7313], ["O", 0.1986, 0.2339, 0.3796], ["O", 0.4712, 0.1399, 0.8811], ["Be", 0.7929, 0.7885, 0.5741], ["Be", 0.2012, 0.2054, 0.821], ["O", 0.7289, 0.151, 0.3679], ["Be", 0.4741, 0.5414, 0.7089], ["O", 0.4582, 0.3999, 0.7225], ["Be", 0.6227, 0.189, 0.8665], ["Be", 0.0047, 0.3174, 0.6682], ["O", 0.3084, 0.2783, 0.623], ["Be", 0.2715, 0.5275, 0.4479], ["O", 0.1899, 0.2087, 0.7556], ["O", 0.0899, 0.7929, 0.3874], ["O", 0.9436, 0.0246, 0.8728], ["O", 0.4758, 0.3404, 0.2442], ["O", 0.746, 0.34, 0.8593], ["Si", 0.0757, 0.8436, 0.6684], ["O", 0.4374, 0.5467, 0.6489], ["Si", 0.6216, 0.2166, 0.3673], ["Be", 0.3465, 0.6422, 0.3521], ["O", 0.4598, 0.9981, 0.605], ["Be", 0.3252, 0.3871, 0.3928], ["Be", 0.5526, 0.7266, 0.7601], ["Si", 0.9026, 0.3996, 0.8834], ["Be", 0.6598, 0.3731, 0.5355], ["O", 0.7253, 0.7375, 0.6289], ["O", 0.9294, 0.8528, 0.7989], ["O", 0.6952, 0.7306, 0.4557], ["O", 0.1556, 0.4279, 0.7657], ["Be", 0.2355, 0.5686, 0.5529], ["O", 0.3969, 0.8977, 0.7087], ["Be", 0.5618, 0.1652, 0.4721], ["O", 0.0654, 0.9902, 0.3351], ["Be", 0.4173, 0.0552, 0.561], ["O", 0.0873, 0.7296, 0.6355], ["Si", 0.7852, 0.7887, 0.6873], ["Be", 0.0848, 0.2774, 0.5091], ["O", 0.239, 0.0408, 0.4411], ["O", 0.3391, 0.1314, 0.5685], ["O", 0.3014, 0.7164, 0.5877], ["Si", 0.3259, 0.9705, 0.7381], ["Be", 0.8685, 0.5627, 0.3221], ["O", 0.9226, 0.7162, 0.3083], ["O", 0.8606, 0.0047, 0.4513], ["Be", 0.562, 0.3616, 0.4332], ["O", 0.95, 0.2765, 0.5323], ["Be", 0.2242, 0.7023, 0.4764], ["Be", 0.898, 0.9649, 0.818], ["O", 0.3704, 0.1279, 0.7176], ["O", 0.1294, 0.2798, 0.8475], ["Be", 0.0082, 0.7978, 0.7641], ["O", 0.0736, 0.548, 0.5578], ["O", 0.4168, 0.3352, 0.4199], ["O", 0.5217, 0.1095, 0.4119], ["Be", 0.5371, 0.9288, 0.6871], ["O", 0.5906, 0.9062, 0.4386], ["Be", 0.8095, 0.1053, 0.3297], ["O", 0.9309, 0.3558, 0.6301], ["O", 0.5663, 0.409, 0.5703], ["O", 0.9619, 0.1647, 0.3262], ["O", 0.7917, 0.3642, 0.5458], ["Be", 0.834, 0.4616, 0.4179], ["Si", 0.2877, 0.4145, 0.6287], ["Be", 0.0414, 0.9569, 0.8807], ["Be", 0.5521, 0.6868, 0.6214], ["O", 0.6713, 0.0391, 0.7119], ["Be", 0.2775, 0.1823, 0.4184], ["H", 0.3828, 0.2974, 0.2603], ["H", 0.6279, 0.9908, 0.273], ["H", 0.1548, 0.2385, 0.2515], ["H", 0.6437, 0.2442, 0.1978], ["H", 0.457, 0.8018, 0.8084], ["H", 0.7302, 0.5954, 0.8844], ["H", 0.7436, 0.4951, 0.8468], ["H", 0.762, 0.1253, 0.8738]]}, "definitions": "The barrier for holes is the channel's valence edge less the insulator's, and that for electrons is the insulator's conduction edge less the channel's. By our own rule, the glass's valence edge passes over one filled level for every 20 anions, which in oxides usually puts it 0.2 to 0.7 eV under the highest, and with nitrogen can put it further. Its conduction edge passes over up to as many empty levels that are spread over fewer than ten atoms.", "run_times": ["r²SCAN and HSE06 on the channel in our DFT code, 2 runs (3 to 12 atoms): 22 to 28 s each on 16 vCPUs (AMD EPYC, Intel Xeon).", "melt, quench and vibrations of the glass with PET-MAD, 6 runs (138 atoms): 3,272 to 3,628 s each on 4 vCPUs (AMD EPYC).", "r²SCAN relaxation of the glass in our DFT code, 6 runs (138 atoms): 117 to 315 s each on 16 vCPUs (AMD EPYC).", "levels of the glass in our DFT code, once with HSE06 and twice with dielectric-dependent PBE0, 6 runs (138 atoms): 166 to 280 s each on 16 vCPUs (AMD EPYC, Intel Xeon).", "melt and quench of the film with PET-MAD, 16 runs (159 atoms): 1,668 to 4,202 s each on 4 vCPUs (AMD EPYC, Intel Xeon).", "relaxation of the sheet on the film with PET-MAD and D3, 16 runs (195 atoms): 290 to 954 s each on 4 vCPUs (AMD EPYC, Intel Xeon).", "r²SCAN+rVV10 relaxation of the stack in our DFT code, 16 runs (195 atoms): 58 to 148 s each on 16 vCPUs (AMD EPYC, Intel Xeon)."]}